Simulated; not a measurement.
{"material": "amorphous Si₇₈Zr₂₂ oxynitride with 18% N", "family": "silicate glasses and oxynitrides", "design": {"base": "Si", "second": "Zr", "second_percent": 22, "third": null, "third_percent": 0, "fourth": null, "fourth_percent": 0, "nitrogen": 18}, "nominal_atomic_percent": {"N": 11.65, "O": 53.07, "Si": 27.51, "Zr": 7.76}, "method": "One cell of this glass, which learned potentials quenched from the melt and DFT then relaxed. One cell's values scatter about the glass's. Springs kept the hot anions from pairing. So fast a quench leaves more disorder than a real glass has, and the composition may really crystallise or unmix. VASP then calculated the cells in r²SCAN+rVV10 at one k-point, without spin. A cell counts as relaxed if no force is over 0.15 eV/Å. A learned potential proposes how the ions follow a strain or a field, and directions in which it slides are pinned. That can leave one cell's modulus a fifth too high. The moduli are Voigt's averages, an upper bound. Neighbours are counted within 1.32 times the cation's usual distance to its three nearest anions, and their means are over the cations. The mean bond length averages each kind of bond's median. The formation energy is from the elements' crystals and molecules, whose runs had their own cutoff and k-meshes, with no correction. The electrons' responses are plain r²SCAN's. The spectrum is of independent electrons on a finer mesh, with the empty bands raised by HSE06's shift. Tauc's line is fitted where α is 30,000 to 200,000 per cm, and no gap is given where it ends well below the cells' lowest transitions. The index is at 633 nm, from ε∞ in a finite field, with that spectrum's dispersion.", "check_against_measurements": {"summary": "Against measurements on dense films and bulk glasses of oxides and oxynitrides, this method's mean error, and its root-mean-square error in a change, were: density 1% low and 5% (45 cases); Young's modulus 18% low and 21% (29 cases); index 1% high and 3% (34 cases); dielectric constant κ 3% low and 37% (76 cases); Tauc gap 13% low and 23% (31 cases, and 1 with no value). Over amorphous materials of all sorts, they were 1% high and 2% for 50 bond lengths, and 1% high and 13% for 53 coordination numbers. No formation energy or thermal conductivity was compared.", "properties": {"density": {"bar": "met", "least_change_taken_as_resolved": "12%"}, "Young's modulus": {"bar": "missed, with an error in a change of 21% (23% among films), against a bar of 11% and 64% for predicting no change", "least_change_taken_as_resolved": "26%"}, "refractive index": {"bar": "missed, with an error in a change of 4.1% among films, against a bar of 3.5% and 19% for predicting no change", "least_change_taken_as_resolved": "7%"}, "dielectric constant κ": {"bar": "missed, with an error in a change of 37% (45% among films), against a bar of 15% and 90% for predicting no change", "least_change_taken_as_resolved": "57%"}, "Tauc gap": {"bar": "missed, with an error in a change of 23%, against a bar of 9% and 39% for predicting no change", "least_change_taken_as_resolved": "26%"}, "mean bond length": {"bar": "missed, with an error in a change of 2.7% among films, against a bar of 2% and 22% for predicting no change", "least_change_taken_as_resolved": "4%"}, "mean coordination number": {"bar": "missed, with an error in a change of 13% (15% among films), against a bar of 10% and 69% for predicting no change", "least_change_taken_as_resolved": "17%"}}}, "atoms_in_the_cell": {"N": 12, "O": 56, "Si": 29, "Zr": 8}, "density_g_per_cm3": 2.749, "youngs_modulus_gpa": 66.339, "mean_coordination": 4.243, "mean_bond_length_angstrom": 1.751, "formation_energy_ev_per_atom": -2.684, "bulk_modulus_gpa": 48.231, "shear_modulus_gpa": 26.102, "failures": [], "structure_from_the_learned_potential": {"cubic_cell_side_angstrom": 11.632, "positions_angstrom": {"N": [[8.9, 3.091, 0.925], [2.668, 7.446, 10.821], [6.002, 5.15, 6.113], [7.759, 0.608, 0.535], [3.297, 4.958, 8.921], [4.933, 7.315, 3.967], [8.581, 2.452, 4.473], [9.468, 1.895, 10.065], [10.739, 4.435, 10.849], [8.553, 4.345, 6.577], [6.604, 4.817, 1.776], [4.608, 8.599, 0.995]], "O": [[2.496, 0.664, 0.179], [10.595, 11.615, 8.297], [3.162, 8.741, 6.062], [0.171, 0.003, 1.327], [0.577, 11.475, 10.321], [10.689, 4.365, 4.809], [5.357, 5.275, 11.164], [0.44, 9.437, 8.801], [0.056, 9.283, 0.315], [2.993, 2.878, 2.363], [1.563, 0.076, 7.864], [3.911, 0.179, 6.723], [8.338, 4.894, 3.838], [10.634, 7.182, 10.558], [10.177, 6.478, 6.237], [7.248, 8.078, 2.827], [5.054, 0.192, 11.499], [8.079, 5.094, 11.038], [4.144, 2.947, 11.316], [0.346, 2.171, 11.364], [3.42, 6.111, 6.155], [0.787, 5.11, 6.576], [0.367, 6.691, 4.341], [5.414, 8.553, 10.345], [0.921, 6.168, 9.412], [2.329, 8.388, 3.504], [3.22, 10.078, 10.638], [0.6, 9.083, 5.244], [9.864, 7.881, 3.864], [5.354, 7.616, 7.134], [5.043, 3.434, 3.73], [7.176, 9.716, 0.54], [3.711, 5.493, 2.411], [3.051, 1.56, 4.674], [5.202, 0.256, 4.348], [7.824, 6.64, 7.678], [5.884, 2.106, 1.681], [3.655, 0.728, 9.342], [6.191, 9.618, 4.758], [9.524, 10.343, 1.574], [11.281, 2.562, 8.68], [2.831, 2.452, 7.546], [2.74, 10.719, 4.576], [7.619, 0.086, 5.434], [7.292, 7.345, 5.275], [7.015, 7.177, 0.383], [11.611, 9.32, 2.83], [2.905, 7.53, 8.28], [9.618, 5.773, 1.427], [6.377, 3.883, 8.451], [2.959, 4.048, 4.929], [10.055, 5.488, 8.577], [6.76, 2.332, 10.816], [7.303, 11.102, 2.864], [9.038, 1.6, 7.15], [6.679, 2.39, 6.362]], "Si": [[9.156, 5.777, 7.295], [6.874, 3.91, 6.916], [11.436, 8.251, 4.059], [10.943, 2.82, 10.298], [6.165, 1.252, 0.31], [0.89, 0.676, 0.035], [9.115, 3.97, 4.983], [11.389, 5.686, 5.47], [9.996, 1.483, 8.436], [3.744, 7.524, 6.909], [2.596, 6.406, 9.437], [8.364, 1.982, 11.329], [11.133, 10.154, 1.543], [6.152, 8.533, 0.216], [6.591, 6.695, 6.609], [3.595, 0.031, 10.812], [3.897, 8.631, 11.031], [10.977, 5.793, 9.837], [2.195, 9.238, 4.875], [9.388, 4.63, 0.296], [3.771, 0.199, 5.106], [6.371, 8.14, 4.175], [2.977, 0.868, 7.862], [6.616, 11.098, 4.326], [6.786, 5.583, 0.273], [3.46, 2.871, 3.882], [0.4, 11.043, 8.772], [8.025, 1.599, 5.839], [7.988, 10.807, 1.409]], "Zr": [[7.536, 3.182, 2.571], [4.539, 3.834, 1.431], [4.876, 3.923, 9.769], [8.654, 6.685, 2.907], [0.639, 8.316, 10.407], [2.518, 4.354, 6.998], [3.666, 7.478, 2.403], [4.627, 5.35, 4.554]]}}, "structure_relaxed_by_dft": {"cubic_cell_side_angstrom": 11.636, "positions_angstrom": {"N": [[8.88, 3.097, 0.927], [2.677, 7.441, 10.825], [6.011, 5.155, 6.115], [7.75, 0.608, 0.525], [3.315, 4.96, 8.93], [4.935, 7.31, 3.96], [8.591, 2.457, 4.471], [9.466, 1.903, 10.069], [10.734, 4.442, 10.859], [8.563, 4.359, 6.572], [6.592, 4.824, 1.779], [4.609, 8.595, 0.996]], "O": [[2.487, 0.663, 0.183], [10.606, 11.634, 8.29], [3.161, 8.739, 6.056], [0.158, 0.012, 1.327], [0.567, 11.479, 10.328], [10.697, 4.384, 4.805], [5.355, 5.266, 11.151], [0.438, 9.44, 8.8], [0.083, 9.279, 0.335], [3.001, 2.868, 2.372], [1.574, 0.08, 7.88], [3.933, 0.161, 6.736], [8.343, 4.889, 3.827], [10.632, 7.198, 10.551], [10.194, 6.495, 6.244], [7.254, 8.094, 2.814], [5.046, 0.181, 11.526], [8.075, 5.095, 11.04], [4.153, 2.925, 11.325], [0.339, 2.178, 11.368], [3.429, 6.104, 6.154], [0.801, 5.124, 6.585], [0.388, 6.703, 4.353], [5.414, 8.553, 10.35], [0.926, 6.156, 9.433], [2.318, 8.404, 3.499], [3.21, 10.074, 10.659], [0.595, 9.097, 5.258], [9.876, 7.864, 3.875], [5.36, 7.621, 7.116], [5.048, 3.434, 3.735], [7.168, 9.722, 0.545], [3.703, 5.494, 2.399], [3.065, 1.569, 4.711], [5.201, 0.249, 4.339], [7.837, 6.658, 7.669], [5.888, 2.115, 1.685], [3.671, 0.708, 9.355], [6.199, 9.618, 4.758], [9.523, 10.345, 1.55], [11.28, 2.576, 8.682], [2.882, 2.448, 7.563], [2.733, 10.731, 4.586], [7.615, 0.091, 5.433], [7.299, 7.338, 5.251], [7.01, 7.176, 0.378], [11.595, 9.351, 2.854], [2.914, 7.522, 8.281], [9.615, 5.779, 1.431], [6.398, 3.89, 8.455], [2.969, 4.054, 4.932], [10.064, 5.495, 8.581], [6.748, 2.33, 10.814], [7.311, 11.107, 2.865], [9.035, 1.612, 7.152], [6.682, 2.403, 6.344]], "Si": [[9.17, 5.786, 7.297], [6.885, 3.919, 6.917], [11.444, 8.26, 4.068], [10.942, 2.832, 10.302], [6.154, 1.252, 0.312], [0.88, 0.681, 0.035], [9.127, 3.975, 4.98], [11.404, 5.697, 5.477], [9.994, 1.492, 8.44], [3.746, 7.523, 6.905], [2.602, 6.404, 9.447], [8.357, 1.987, 11.334], [11.135, 10.164, 1.547], [6.152, 8.534, 0.22], [6.605, 6.703, 6.602], [3.59, 0.023, 10.829], [3.898, 8.628, 11.038], [10.981, 5.797, 9.845], [2.189, 9.248, 4.877], [9.383, 4.631, 0.302], [3.778, 0.194, 5.117], [6.37, 8.144, 4.162], [2.998, 0.857, 7.874], [6.619, 11.099, 4.326], [6.779, 5.582, 0.27], [3.463, 2.866, 3.896], [0.398, 11.05, 8.776], [8.031, 1.601, 5.836], [7.986, 10.815, 1.402]], "Zr": [[7.53, 3.186, 2.582], [4.527, 3.833, 1.43], [4.887, 3.896, 9.77], [8.651, 6.689, 2.911], [0.641, 8.318, 10.412], [2.528, 4.348, 7.01], [3.66, 7.474, 2.405], [4.644, 5.348, 4.564]]}}, "run_times": ["melt and quench on the learned potential PET-MAD-S 1.6 (with VASP's single points, to correct its pressure), 6 runs (102 to 105 atoms): 5,283 to 7,273 s each on 4 vCPUs (AMD EPYC).", "r²SCAN+rVV10 relaxation in VASP, 6 runs (102 to 105 atoms): 260 to 971 s each on 16 vCPUs (AMD EPYC, Intel Xeon).", "r²SCAN response to a field in VASP, 4 runs (102 atoms): 1,572 to 2,580 s each on 16 vCPUs (AMD EPYC).", "r²SCAN+rVV10 force constants in VASP, 4 runs (102 atoms): 551 to 686 s each on 16 vCPUs (AMD EPYC, Intel Xeon).", "r²SCAN+rVV10 elastic constants in VASP, 6 runs (102 to 105 atoms): 635 to 1,206 s each on 16 vCPUs (AMD EPYC, Intel Xeon).", "HSE06 levels in VASP, 4 runs (102 atoms): 174 to 225 s each on 16 vCPUs (AMD EPYC, Intel Xeon).", "r²SCAN optical spectrum in VASP, 4 runs (102 atoms): 395 to 782 s each on 16 vCPUs (AMD EPYC, Intel Xeon).", "r²SCAN response to a field in VASP (again, by damped steps, as the Born charges had missed their sum rule) (102 atoms): 1,278 s on 16 vCPUs (Intel Xeon)."]}